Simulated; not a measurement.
{"formula": "CaAg5In", "space_group": "I-4m2", "property": "relaxed structure and formation energy", "method": {"name": "r²SCAN", "program": "dft", "known_error": "On alloys and other crystals with few anions or none in our tests, it missed measured formation enthalpies by 0.05 eV per atom and volumes by 1.5% on average. Its competing phases and elements may have used any of our builds. Put on one zero, their energies agreed within 0.13 meV per atom in nine of ten, but about one magnetic run in fifty ended in another state."}, "notes": ["A learned potential took the relaxation's first steps, and DFT finished it. No distortion of lower symmetry was looked for, except any that an order of spins or orbitals brings, so the crystal may be unstable against one.", "The hull is built from a list of measured and predicted phases of these elements, in the same method. Most of those were relaxed by a learned potential and then loosely by DFT, which in a few left the potential's cell as it was.", "In our tests the cohesive energies of 22 transition metals missed by 0.4 eV per atom on average, and a compound carries its elements' errors in proportion.", "The states at the Fermi level are averaged over about 0.1 eV.", "A label such as Ag1 counts that element's sites, in the structure's order.", "The formation energy is relative to fcc Ca, fcc Ag and tetragonal In.", "Our list of phases has no other structure of this formula, so none was compared."], "structure": {"cell": {"a": 7.171, "c": 5.495}, "sites": [["Ca", "2a", 0, 0, 0], ["Ag", "2c", 0, 0.5, 0.25], ["Ag", "8g", 0.306, 0.306, 0], ["In", "2d", 0, 0.5, 0.75]], "relaxed_in": "r²SCAN", "before_relaxation": {"source": "a calculated one, made by putting other elements into a structure from the Materials Project or the Crystallography Open Database and relaxing it with the learned potential PET-OMat", "space_group": "I-4m2", "cell": {"a": 7.273, "c": 5.529}, "sites": [["Ca", "2a", 0, 0, 0], ["Ag", "2c", 0, 0.5, 0.25], ["Ag", "8g", 0.306, 0.306, 0], ["In", "2d", 0, 0.5, 0.75]]}}, "values": {"formation_energy_eV_per_atom": -0.193, "energy_above_hull_meV_per_atom": 5, "cohesive_energy_eV_per_atom": 2.88, "band_gap_eV": 0.0, "states_at_fermi_level_per_eV_per_atom": 0.41, "unenhanced_sommerfeld_coefficient_mJ_per_K2_per_mol_of_atoms": 0.96, "density_g_per_cm3": 8.16, "volume_Å3_per_atom": 20.18, "magnetic_order": "none", "dimensions_of_bonding": 3, "is_polar": false, "nearest_neighbours_Å": {"Ag–In": 2.75, "Ag–Ag": 2.78, "Ca–Ag": 3.1}, "neighbours": {"Ca": "12 Ag (4 at 3.10 and 8 at 3.38 Å)", "Ag1": "2 In at 2.75 Å and 8 Ag at 2.94 Å", "Ag2": "6 Ag (2 at 2.78, 2 at 2.94 and 2 at 2.97 Å), 2 In at 2.94 Å and 3 Ca (1 at 3.10 and 2 at 3.38 Å)", "In": "10 Ag (2 at 2.75 and 8 at 2.94 Å)"}, "shortest_distances_of_other_pairs_Å": {"Ca–In": 3.84}, "lowest_mixture_of_other_formulas": [{"formula": "Ag", "share_of_atoms": 0.464}, {"formula": "Ca2Ag7", "space_group": "Cmcm", "share_of_atoms": 0.321, "formation_energy_eV_per_atom": -0.218, "structure_is_from": "the Materials Project"}, {"formula": "CaIn2", "space_group": "P6_3/mmc", "share_of_atoms": 0.214, "formation_energy_eV_per_atom": -0.594, "structure_is_from": "the Materials Project"}], "energy_above_that_mixture_meV_per_atom": 5}, "notes_on_the_results": {"notes": ["No lower state came from starting with parallel spins."]}, "run_times": {"relaxation_and_ground_state": ["The learned potential PET-MAD, first guess at the structure, which DFT may not use (7 atoms): 18 s on 4 vCPUs (Intel Xeon).", "r²SCAN single point, 5 runs (7 atoms): from 12 s (4×4×4 k-mesh, spin-polarised) to 23 s (9×9×9 k-mesh) on 4 vCPUs (AMD EPYC), summing to 82 s.", "r²SCAN relaxation (7 atoms, 256 k-points, 6 steps): 21 s on 4 vCPUs (AMD EPYC).", "r²SCAN relaxation (7 atoms, 9×9×9 k-mesh, 4 steps): 9 s on 16 vCPUs (AMD EPYC).", "r²SCAN single point with band energies (7 atoms, 7×7×7 k-mesh, bands at 150 k-points): 25 s on 4 vCPUs (AMD EPYC).", "Together these used 12 vCPU-minutes."]}}